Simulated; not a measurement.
{"formula": "Ba3AlS4Cl", "space_group": "Pnma", "property": "relaxed structure and formation energy", "method": {"name": "r²SCAN+rVV10", "program": "dft", "known_error": "On compounds with a large volume per atom in our tests, it missed measured formation enthalpies by 0.06 eV per atom and volumes by 1.7% on average. Its competing phases and elements may have used any of our builds. Put on one zero, their energies agreed within 0.13 meV per atom in nine of ten, but about one magnetic run in fifty ended in another state."}, "notes": ["A learned potential took the relaxation's first steps, and DFT finished it. No distortion of lower symmetry was looked for, except any that an order of spins or orbitals brings, so the crystal may be unstable against one.", "The hull is built from a list of measured and predicted phases of these elements, in the same method. Most of those were relaxed by a learned potential and then loosely by DFT, which in a few left the potential's cell as it was.", "A label such as Ba1 counts that element's sites, in the structure's order.", "The formation energy is relative to bcc Ba, fcc Al, orthorhombic S₈ and Cl₂ molecules.", "Our list of phases has no other structure of this formula, so none was compared.", "The gap in r²SCAN+rVV10 is typically 20 to 30% too narrow, by our tests."], "structure": {"cell": {"a": 12.223, "b": 9.564, "c": 8.426}, "sites": [["Ba", "4c", 0.0207, 0.25, 0.0888], ["Ba", "8d", 0.1677, 0.0209, 0.5865], ["Al", "4c", 0.3945, 0.25, 0.8112], ["S", "4c", 0.2151, 0.25, 0.8644], ["S", "4c", 0.4925, 0.25, 0.0349], ["S", "8d", 0.0723, 0.5503, 0.1884], ["Cl", "4c", 0.2687, 0.25, 0.3318]], "relaxed_in": "r²SCAN+rVV10", "before_relaxation": {"source": "a measured one from the Crystallography Open Database", "space_group": "Pnma", "cell": {"a": 12.226, "b": 9.533, "c": 8.434}, "sites": [["Ba", "4c", 0.0217, 0.25, 0.089], ["Ba", "8d", 0.1676, 0.021, 0.5877], ["Al", "4c", 0.3949, 0.25, 0.8115], ["S", "4c", 0.2164, 0.25, 0.8662], ["S", "4c", 0.4927, 0.25, 0.0346], ["S", "8d", 0.0718, 0.5512, 0.1878], ["Cl", "4c", 0.2701, 0.25, 0.333]]}}, "values": {"formation_energy_eV_per_atom": -2.337, "energy_above_hull_meV_per_atom": 0, "cohesive_energy_eV_per_atom": 5.01, "band_gap_eV": 3.6, "gap_is_direct": false, "least_direct_gap_eV": 3.73, "density_g_per_cm3": 4.06, "volume_Å3_per_atom": 27.36, "magnetic_order": "none", "dimensions_of_bonding": 3, "is_polar": false, "nearest_neighbours_Å": {"Al–S": 2.21, "Ba–S": 3.04, "Ba–Cl": 3.15}, "neighbours": {"Ba1": "6 S at 3.04 to 3.22 Å and 2 Cl at 3.15 and 3.66 Å [BaS₆Cl₂ triangular dodecahedron]", "Ba2": "7 S at 3.23 to 3.62 Å, 2 Cl at 3.31 and 3.40 Å and 1 Al at 3.56 Å", "Al": "4 S (2 at 2.21, 1 at 2.23 and 1 at 2.24 Å) [AlS₄ tetrahedron, angles 106 to 120°]", "S1, S2 and S3": "1 Al at 2.21 to 2.24 Å and 5 Ba at 3.04 to 3.62 Å", "Cl": "6 Ba at 3.15 to 3.66 Å"}, "lowest_mixture_of_other_formulas": [{"formula": "Ba5Al2S8", "space_group": "Cmce", "share_of_atoms": 0.833, "formation_energy_eV_per_atom": -2.154, "structure_is_by_analogy": true}, {"formula": "BaCl2", "space_group": "Pnma", "share_of_atoms": 0.167, "formation_energy_eV_per_atom": -3.03, "structure_is_from": "the Materials Project"}], "energy_above_that_mixture_meV_per_atom": -37}, "measured": ["Measured at an unlisted temperature: a = 12.226 Å, b = 9.533 Å and c = 8.434 Å (Tudi et al., Dalton Transactions, 2019; COD 7700683). The relaxed volume is 0.2% larger. In the measured cell, the relaxed fractional coordinates put every atom within 0.03 Å of its measured place.", "Measured: volume 27.31 Å³/atom (296 K, diffraction)."], "notes_on_the_results": {"notes": ["Through its 6 S and 2 Cl, Ba1 shares faces with 6 Ba, edges with 6 Ba and 1 Al, and corners with 4 Ba and 4 Al. Through its 7 S and 2 Cl, Ba2 shares faces with 8 Ba and 1 Al, edges with 2 Ba and 2 Al, and corners with 9 Ba. Through its 4 S, Al shares faces with 2 Ba, edges with 5 Ba, and corners with 4 Ba.", "The relaxed crystal is itself among the listed phases, and the Materials Project or the COD lists a sample in its space group.", "No moments survive from a start with parallel spins.", "The band gap is indirect, from the zone-boundary point k = (0.5, 0, 0.5) to Γ. The least direct gap lies at Γ. Here k is in the reciprocal axes of the conventional cell."]}, "run_times": {"relaxation_and_ground_state": ["The learned potential PET-MAD, first guess at the structure, which DFT may not use (36 atoms): 15 s on 4 vCPUs (AMD EPYC).", "r²SCAN+rVV10 single point, 2 runs (36 atoms): 16 s (12 k-points, spin-polarised) and 21 s (54 k-points) on 16 vCPUs (AMD EPYC).", "r²SCAN+rVV10 relaxation (36 atoms, 12 k-points, 5 steps): 18 s on 16 vCPUs (AMD EPYC).", "r²SCAN+rVV10 single point with band energies, 3 runs (36 atoms, 12 k-points): from 15 s (bands at 7 k-points) to 35 s (bands at 48 k-points) on 16 vCPUs (AMD EPYC), summing to 77 s.", "Together these used 36 vCPU-minutes."]}}